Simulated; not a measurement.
{"formula": "Ca4Bi2Te", "space_group": "I-42d", "property": "Seebeck coefficient against doping and temperature", "of": {"carriers": "electrons"}, "method": {"name": "Boltzmann equation at a constant relaxation time, on HSE06's bands with spin–orbit coupling, as our own script fitted them to its levels and r²SCAN's", "program": "The DFT code and BoltzTraP2 26.3.1", "known_error": "In our tests on 16 doped crystals with gaps under 1 eV in r²SCAN, it missed 66 measured coefficients by 20 μV/K in the median, and nine in ten by under 70."}, "notes": ["BoltzTraP2 interpolated the bands from 161 k-points that symmetry leaves distinct, and misses further points near the edges by about 2 meV.", "Each mass is that of one parabolic band with as many electrons and the same conductivity or Seebeck coefficient.", "The values without an axis are for grains of all orientations side by side.", "While one sign of carrier conducts, the coefficient depends on how the relaxation time changes with energy, and not on its length. The second set of values has scattering in proportion to the density of states, which in doped crystals missed measurements by more, nearly always falling short, and sometimes had the wrong sign.", "Doping only moves the Fermi level in the static crystal's bands, which is crude at 10²¹ per cm³. Phonon drag and polarons are left out, and whether the crystal can be so doped or so heated isn't calculated.", "The remaining notes are on the crystal's structure and ground state.", "Without spin–orbit coupling, the gap in r²SCAN+rVV10 of a compound of Pb, Bi or Po can be far wider than the real one, as it is in PbTe and Bi₂Te₃.", "With spin–orbit coupling a gap in r²SCAN+rVV10 is usually too narrow, so it needn't be nearer the real one than the gap without."], "caution": "Some of these results are doubtful; see the notes after them.", "values": {"net_doping_per_cm3": [1e+18, 1e+19, 1e+20, 1e+21], "seebeck_coefficient_microvolt_per_K": {"300 K": [-675, -476, -280, -100], "600 K": [-748, -550, -352, -160], "900 K": [-712, -589, -392, -196]}, "seebeck_coefficient_with_scattering_by_density_of_states_microvolt_per_K": {"300 K": [-630, -432, -237, -60], "600 K": [-706, -508, -311, -122], "900 K": [274, -527, -358, -167]}, "seebeck_coefficient_by_axis_microvolt_per_K": {"a": {"300 K": [-671, -473, -276, -94], "600 K": [-742, -543, -346, -154], "900 K": [-698, -584, -386, -192]}, "c": {"300 K": [-682, -484, -288, -111], "600 K": [-760, -562, -364, -173], "900 K": [-740, -599, -401, -205]}}, "conductivity_over_relaxation_time_1e18_per_ohm_m_s": {"300 K": [0.023, 0.23, 2.3, 19], "600 K": [0.017, 0.17, 1.7, 15], "900 K": [0.014, 0.14, 1.3, 12]}, "conductivity_over_relaxation_time_by_axis_1e18_per_ohm_m_s": {"a": {"300 K": [0.024, 0.24, 2.3, 19], "600 K": [0.017, 0.17, 1.7, 14], "900 K": [0.014, 0.13, 1.3, 12]}, "c": {"300 K": [0.022, 0.22, 2.1, 19], "600 K": [0.018, 0.18, 1.8, 16], "900 K": [0.015, 0.15, 1.4, 13]}}, "undoped_seebeck_coefficient_microvolt_per_K": {"900 K": 442}, "undoped_seebeck_coefficient_with_scattering_by_density_of_states_microvolt_per_K": {"900 K": 614}, "undoped_seebeck_coefficient_by_axis_microvolt_per_K": {"a": {"900 K": 466}, "c": {"900 K": 381}}, "undoped_conductivity_over_relaxation_time_1e18_per_ohm_m_s": {"900 K": 0.0078}, "undoped_conductivity_over_relaxation_time_by_axis_1e18_per_ohm_m_s": {"a": {"900 K": 0.0084}, "c": {"900 K": 0.0066}}, "undoped_carriers_of_each_sign_per_cm3": {"900 K": 9.5e+16}, "fermi_level_above_the_conduction_band_bottom_eV": {"300 K": [-0.15, -0.08, -0.02, 0.07], "600 K": [-0.34, -0.23, -0.1, 0.03], "900 K": [-0.56, -0.39, -0.21, -0.01]}, "conductivity_mass_in_electron_masses": {"300 K": [1.2, 1.2, 1.2, 1.5], "600 K": [1.6, 1.6, 1.6, 1.9], "900 K": [2.1, 2.1, 2.1, 2.3]}, "seebeck_mass_in_electron_masses": {"300 K": [4.1, 4.1, 4.0, 3.6], "600 K": [3.6, 3.6, 3.6, 3.4], "900 K": [3.3, 3.3, 3.2, 3.1]}, "highest_power_factor_over_relaxation_time_1e10_W_per_m_K2_s": {"300 K": 24, "600 K": 39, "900 K": 47}, "doping_at_that_power_factor_per_cm3": {"300 K": 4e+20, "600 K": 8e+20, "900 K": 1e+21}, "seebeck_coefficient_at_that_power_factor_microvolt_per_K": {"300 K": -170, "600 K": -182, "900 K": -196}, "gap_of_these_bands_eV": 1.19}, "structure": {"cell": {"a": 9.551, "c": 9.551}, "sites": [["Ca", "16e", 0.0746, 0.1758, 0.3061], ["Bi", "8d", 0.369, 0.25, 0.125], ["Te", "4a", 0, 0, 0]], "relaxed_in": "r²SCAN+rVV10", "starting_structure": "a guess, made by putting other elements into another crystal's structure, and relaxing or resizing it with learned potentials"}, "ground_state": {"method": "r²SCAN+rVV10", "program": "dft", "energy_above_hull_meV_per_atom": 0, "magnetic_order": "none"}, "notes_on_the_results": {"notes": ["The bands are r²SCAN's, corrected by a fit to HSE06's own levels at 46 k-points. Near the edges the fit misses a point that is left out of it by about 19 meV, on average.", "The bands have a gap of 1.19 eV, against a gap of 1.00 eV in r²SCAN with spin–orbit coupling.", "Within 0.3 eV of their bottom, the conduction bands have minima at a point near k = (0.68, 0.3, 0.15) (4 valleys), at the zone-boundary point k = (0, 0, 1) (one valley, in one spin–orbit branch, 0.13 eV higher), at Γ (one valley, 0.14 eV higher), at a point near k = (0.02, 0, 0.82) (2 valleys, 0.15 eV higher) and further off at other points. Here k is in the reciprocal axes of the conventional cell. Near the conduction band's bottom the fit misses one of HSE06's own levels by 85 meV, so a valley there may be only the fit's, and the electrons' masses and coefficients may be well off. Valleys with a barrier of under 15 meV between them count as one. Where the coupling parts the spins, a valley that is named for a point may lie beside it.", "The undoped crystal's own electrons and holes change the coefficient by 10 μV/K or more up to 10¹⁸ per cm³ at 900 K, and the second set's often at heavier doping and lower temperature too. Those values hang on the gap, and on giving electrons and holes the same relaxation time.", "The undoped values hang on the gap, and the coefficient above all on the assumption that electrons and holes have the same relaxation time. At 900 K they hold only for a perfect crystal, since a real one's defects can outnumber so few carriers. At 300 and 600 K the gap is too wide for the sums to give them.", "The highest power factor is sought among the dopings of 10¹⁷ to 10²¹ per cm³ that give the coefficient the carriers' own sign, and leave the Fermi level within 0.5 eV of the gap. At 900 K it is still rising at one of those limits."]}, "run_times": {"this_property": ["r²SCAN single point, 2 runs (14 atoms): 11 s (3×3×3 k-mesh) and 22 s (5×5×5 k-mesh) on 4 vCPUs (AMD EPYC).", "r²SCAN single point with band energies (14 atoms, 3×3×3 k-mesh, bands at 42 k-points): 19 s on 16 vCPUs (AMD EPYC).", "r²SCAN single point with band energies (14 atoms, 3×3×3 k-mesh, bands at 16 k-points): 32 s on 4 vCPUs (AMD EPYC).", "r²SCAN+SOC single point with band energies, 8 runs (14 atoms, 3×3×3 k-mesh): from 14 s (bands at 4 k-points) to 96 s (bands at 26 k-points) on 16 vCPUs, summing to 6.8 min.", "Gaussian-process model of a hybrid's correction to the bands, 4 runs: 1 to 3 s each on 4 vCPUs (Intel Xeon), summing to 7 s.", "HSE06+SOC single point with band energies, 3 runs (14 atoms, 2×2×2 k-mesh, light settings): from 1.9 min (bands at 12 k-points) to 2.2 min (bands at 18 k-points) on 32 vCPUs (AMD EPYC), summing to 6.3 min.", "BoltzTraP2, band interpolation and Boltzmann transport (14 atoms, 24 bands, 161 irreducible k-points): 8 s on 4 vCPUs (Intel Xeon).", "BoltzTraP2, band interpolation and search for valleys (14 atoms, 24 bands, 161 irreducible k-points): 9 s on 4 vCPUs (Intel Xeon).", "Together these used 5.4 vCPU-hours."]}}